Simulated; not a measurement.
{"formula": "K2ZnCl4", "space_group": "Pna2_1", "property": "electronic permittivity and Born charges", "method": {"name": "HSE06 perturbation theory, with the ions held, on the structure from r²SCAN+rVV10", "program": "dft", "known_error": "In our tests of HSE06 on 19 crystals without moments, the electronic permittivity was typically 2% from the measured one, and at worst 35% too low."}, "notes": ["The indices and the reflectance, at normal incidence, hold well below the gap and above the vibrations, and the polarisability is by Clausius and Mossotti's relation. A single permittivity is a mean over directions, and the single index and the reflectance follow from the mean electronic permittivity. The principal indices are listed lowest first, and the birefringence is their spread.", "Tensors have x along a and y in the plane of a and b, and a Born tensor is that of the atom at its site's listed position, with a row for each direction of the field. An element's sites are numbered in the structure's order.", "The remaining notes are on the crystal's structure and ground state.", "The gap of a halide in r²SCAN+rVV10 is typically 25 to 35% too narrow, by our tests."], "caution": "Some of these results are doubtful; see the notes after them.", "structure": {"cell": {"a": 8.83, "b": 12.405, "c": 7.012}, "sites": [["K", "4a", 0.0192, 0.1787, 0], ["K", "4a", 0.1156, 0.4304, 0.4989], ["Zn", "4a", 0.2162, 0.0746, 0.4978], ["Cl", "4a", 0.0362, 0.9205, 0.9932], ["Cl", "4a", 0.1766, 0.6534, 0.7417], ["Cl", "4a", 0.1861, 0.4051, 0.9982], ["Cl", "4a", 0.1785, 0.6542, 0.2541]], "relaxed_in": "r²SCAN+rVV10", "starting_structure": "a calculated one from the Materials Project"}, "values": {"electronic_permittivity": 2.49, "refractive_index": 1.58, "principal_refractive_indices": [1.562, 1.578, 1.589], "birefringence": 0.026, "reflectance_below_the_gap": 0.05, "electronic_polarisability_Å3_per_formula_unit": 15.2, "electronic_permittivity_tensor": [[2.52, 0, 0], [0, 2.44, 0], [0, 0, 2.49]], "born_charges_e": [{"site": "K1", "mean": 1.23, "tensor": [[1.24, 0, 0], [-0.02, 1.3, 0], [0, 0, 1.15]]}, {"site": "K2", "mean": 1.22, "tensor": [[1.36, 0.03, 0], [0.02, 1.1, 0], [0, 0, 1.2]]}, {"site": "Zn", "mean": 1.81, "tensor": [[1.9, 0.01, 0], [0.01, 1.68, 0], [0.01, 0, 1.84]]}, {"site": "Cl1", "mean": -1.04, "tensor": [[-1.55, -0.02, 0.01], [-0.01, -0.79, -0.01], [0.01, 0, -0.79]]}, {"site": "Cl2", "mean": -1.07, "tensor": [[-0.98, 0.11, -0.14], [0.09, -0.94, 0.26], [-0.22, 0.28, -1.28]]}, {"site": "Cl3", "mean": -1.08, "tensor": [[-0.99, -0.2, 0], [-0.2, -1.41, 0], [0, 0, -0.84]]}, {"site": "Cl4", "mean": -1.07, "tensor": [[-0.98, 0.11, 0.14], [0.09, -0.94, -0.27], [0.21, -0.28, -1.28]]}]}, "ground_state": {"method": "r²SCAN+rVV10", "program": "dft", "energy_above_hull_meV_per_atom": 8, "magnetic_order": "none"}, "notes_on_the_results": {"notes": ["The structure's stability wasn't tested in HSE06. In r²SCAN+rVV10 a vibration at Γ is imaginary, at 35i cm⁻¹.", "The remaining notes are on the crystal's structure and ground state.", "The crystal's structure is within 0.1 Å of space group Pnma.", "The crystal lies 8 meV per atom above another structure of this formula, in space group Pna2_1."]}, "run_times": {"this_property": ["HSE06 single point (28 atoms, 4 k-points): 43 s on 16 vCPUs (Intel Xeon).", "HSE06 DFPT permittivity and Born charges with their ground state (28 atoms, 4 k-points, further k-points of its own for the field's response): 2.4 min on 32 vCPUs (Intel Xeon).", "Together these used 89 vCPU-minutes."]}}